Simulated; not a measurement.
{"formula": "Ba12AgAu6", "space_group": "Im-3", "property": "magnetic moments under pressure", "method": {"name": "r²SCAN, from cells of slightly less and more volume with the shape and atoms relaxed, at 0 K", "program": "dft", "known_error": "In our tests of r²SCAN on three strongly magnetic metals, the net moment's fall with pressure was within 12% of the measured one in two of them, but three times too small in YFe₂, and in 29 crystals whose d ln m/d ln V was 1 or more, another meta-GGA found no magnetic order in half, and typically differed by a factor of two in the rest."}, "notes": ["The values leave out spin–orbit coupling."], "caution": "The crystal's structure or ground state is in some doubt; see the notes after the results.", "values": {"log_moment_slope_with_log_volume": 0.89, "hydrostatic_bulk_modulus_GPa": 13.5}, "structure": {"cell": {"a": 11.734}, "sites": [["Ba", "24g", 0, 0.1778, 0.3108], ["Ag", "2a", 0, 0, 0], ["Au", "12e", 0.126, 0, 0.5]], "relaxed_in": "r²SCAN", "starting_structure": "a calculated one from the Alexandria database"}, "ground_state": {"method": "r²SCAN", "program": "dft", "energy_above_hull_meV_per_atom": 50, "magnetic_order": "ferromagnetic", "kind_of_order_is_decided_in_this_method": false}, "notes_on_the_results": {"notes": ["With 2% less and more volume (steps of 0.02 in ln V), and the shape and atoms relaxed, in the same magnetic order, the pressure changes by +0.28 and −0.26 GPa, which is a bulk modulus of 13.5 GPa.", "The integral of the spin density's size, which is 0.20 μB per atom, changes by −1.50% when squeezed and by +2.07% when stretched, so d ln m/d ln V is 0.89. The net moment changes by +0.076 and −0.098 μB per formula unit.", "The remaining notes are on the crystal's structure and ground state.", "The magnetic order is undecided, since a rougher run with opposed spins, which are slight within the atomic spheres, ended near or below parallel spins and wasn't followed up. DFT often gives a metal weak moments that the real one lacks, so this one's may not be real."]}, "run_times": {"this_property": ["r²SCAN relaxation in a fixed cell, 3 runs (19 atoms, 5×5×5 k-mesh, spin-polarised): from 77 s (2 steps) to 2.2 min (3 steps) on 16 vCPUs (Intel Xeon), summing to 4.8 min."]}}